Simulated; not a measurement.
{"formula": "PtF3", "space_group": "R-3", "property": "refractive index and optical absorption", "method": {"name": "r²SCAN by independent particles, moved to HSE06's gap, without excitons, local fields, phonons or spin–orbit coupling", "program": "dft", "known_error": "We have no test on magnets, and in our tests on 54 other crystals with direct gaps over 1.2 eV, it missed the refractive index measured below the gap by 3% on average."}, "notes": ["In a magnet one shift for all transitions is crude, and those within an ion's own shell, which colour many such crystals, are missing. If p, d or f levels of Pt form a band edge, spin–orbit coupling mixes them, which can brighten a weak or forbidden transition, though not one that parity forbids.", "Spin–orbit coupling, which is left out, may change the gap and this spectrum.", "The onsets share the error of HSE06's gap. In our one test on a magnet of a 4d or 5d metal HSE06's gap was about 2 eV wider than the measured one, and in 44 magnetic insulators of 3d metals it missed by 0.7 eV on average.", "Coordinates of k are in the reciprocal axes of the conventional cell.", "The remaining notes are on the crystal's structure and ground state.", "With spin–orbit coupling a gap in r²SCAN is usually too narrow, so it needn't be nearer the real one than the gap without.", "The magnetic orders were compared without spin–orbit coupling, which is strong on Pt, and can change which is lowest.", "r²SCAN can choose the wrong magnetic order, or give one to a crystal that really has none."], "caution": "The crystal's structure or ground state is in some doubt; see the notes after the results.", "structure": {"cell": {"a": 5.057, "c": 14.492}, "sites": [["Pt", "3a", 0, 0, 0], ["Pt", "3b", 0, 0, 0.5], ["F", "18f", 0.0237, 0.347, 0.2458]], "relaxed_in": "r²SCAN", "starting_structure": "a calculated one from the Open Quantum Materials Database"}, "values": {"refractive_index_at_long_wavelengths": 2.16, "electronic_permittivity": 4.67, "refractive_index_at_589_nm": 2.44, "refractive_index_at_589_nm_by_polarisation": {"across c": 2.38, "along c": 2.55}, "birefringence_at_long_wavelengths": 0.116, "birefringence_at_589_nm": 0.171, "abbe_number": null, "onset_of_direct_absorption_at_1_per_μm_eV": 2.79, "onset_above_band_gap_eV": 0.34, "onset_of_direct_absorption_at_10_per_μm_eV": 2.82, "direct_absorption_at_589_nm_per_μm": 0, "efficiency_of_an_ideal_solar_cell_0.5_μm_thick_by_direct_absorption_percent": 6.3}, "ground_state": {"method": "r²SCAN", "program": "dft", "energy_above_hull_meV_per_atom": 26, "magnetic_order": "ferromagnetic"}, "notes_on_the_results": {"notes": ["Every transition is moved up by 1.22 eV, which makes the least direct gap 2.79 eV, as in HSE06. The band gap in HSE06 is 2.45 eV, and without a phonon or the flip of a spin nothing is absorbed between the two.", "The transition across r²SCAN's least direct gap, at a point near k = (0.4, −0.29, 0.88), is weak: its Kane energy 2|p|²/m is 0.33 eV, as a mean over polarisations (0.25 across c and 0.51 along c). No transition at that point up to 3.0 eV higher has a mean Kane energy of 1 eV. But absorption is strong just above that gap, so the transition across the least direct gap doesn't describe the edge.", "Up to 10 eV, the mean ε₂, smoothed by 0.1 eV, has peaks of 10 at 3.1 eV, 2.7 at 4.6 eV, 2.8 at 7.3 eV and 5.0 at 8.2 eV.", "The mean index rises by 0.4075 from 656 to 486 nm, for an Abbe number of 3.5, which doesn't count, since with the flip of a spin the crystal could absorb some of that light across its band gap.", "Sunlight (AM1.5G) offers 6.8 mA/cm² above the band gap of 2.45 eV, of which a film 500 nm thick on a mirror, with no reflection at its front, absorbs 3.2 by direct transitions. With only the radiative loss of a perfect absorber with that gap, a film's efficiency would be 6.3%.", "The remaining notes are on the crystal's structure and ground state.", "Without a U, the gap in r²SCAN of a compound with moments on an open d shell can be several times too narrow."]}, "run_times": {"this_property": ["HSE06 single point with band energies (8 atoms, 4×4×4 k-mesh, bands at 1 k-point, spin-polarised): 14 s on 16 vCPUs (AMD EPYC).", "r²SCAN single point with independent-particle optics (8 atoms, 8×8×8 k-mesh, 74 bands, k·p interpolation between the k-points, spin-polarised): 21 s on 16 vCPUs (AMD EPYC).", "r²SCAN single point with independent-particle optics (8 atoms, 8×8×8 k-mesh, 1 k-point for the optics, 22 empty bands, spin-polarised): 14 s on 16 vCPUs (AMD EPYC).", "Together these used 13 vCPU-minutes."]}}